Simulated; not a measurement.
{"material": "amorphous Si₀.₈Ta₀.₂O₂.₁ on 4H-SiC", "family": "amorphous insulators on GaN and silicon carbide", "design": {"channel": "4H-SiC", "host": "Si", "guest": "Ta", "share": 0.2, "nitrogen": 0}, "what": "one periodic stack of amorphous Si₀.₈Ta₀.₂O₂.₁ and 4H-SiC(0001), with two interfaces", "formula": "Ta6C120H24O75Si144", "method": "Quenched from the melt with the learned potential PET-MAD, and partly relaxed in r²SCAN with the channel's inner planes held. The barriers use this stack's line-up, HSE06 edges for the channel, and dielectric-dependent PBE0 edges for the vibrating glass. The channel is two mirrored halves, whose backs are capped with hydrogen and face each other across a gap.", "check_against_measurements": {"summary": "Barriers for holes were compared with 18 photoemission values from three groups, mostly of simple oxides on GaN. A change of insulator within one group's values was 0.63 eV off, against 1.03 eV for predicting no change, but among the metal oxides alone it was hardly better than predicting no change. Barriers for electrons failed the same check (1.6 eV off, no better than no change), and oxynitrides, the interface's own dipole and the other properties are unchecked.", "properties": {"barrier for holes": {"bar": "missed, with an error in a change of 0.63 eV, where 0.5 was allowed and predicting no change gives 1.03", "least_change_taken_as_resolved": "0.65 eV"}}, "failed": {"barrier for electrons": "an error in a change of 1.63 eV, against a bar of 0.50 and 1.60 for predicting no change"}}, "known_limit": "Against 12 measured cases on GaN and SiC, ten of this method's conduction edges were within about 0.8 eV, as often high as low. MgO's was about 3 eV too low, and that of an oxide of Al and Ti 1.5 eV too high. So a change in the barrier for electrons between insulators was no better than predicting none.", "caveats": ["By our own rule, a cell is partly crystallised if its cations' strongest Bragg peak is over half a perfect crystal's. Glassy ones have 0.15 to 0.4 of it, and some lie between.", "The hybrid's gaps of these glasses can miss those of real films by about 2 eV either way. Silica's is 9.9 eV against a measured 8.9 (Afanas'ev and Stesmans, 2000), and MgO's barriers on GaN are 2.3 eV for holes and 0.1 for electrons, against a measured 1.2 and 2.8 (Supardan and colleagues, 2019)."], "against_photoemission": "This very pair wasn't compared. In the check's SiO₂ on 4H-SiC, the insulator's conduction edge over the channel's valence edge is 0.13 eV above one group's measured value, and the barrier for holes is 0.88 eV above one group's measured value. This design may miss by another amount.", "quench_ps": 13.8, "partly_crystallised": false, "strongest_bragg_peak_of_the_cations": 0.373, "barriers_ev": {"electrons": 2.344, "holes": 2.763}, "r2scan_gap_at_one_k_point_ev": 2.252, "largest_force_left_ev_angstrom": 0.063, "structure_from_learned_potential": {"lattice_angstrom": [[9.228, 5.328, 0.0], [-9.228, 5.328, 0.0], [0.0, 0.0, 43.833]], "sites_fractional": [["Si", 0.9964, 0.5009, 0.6262], ["Si", 0.1612, 0.8312, 0.6261], ["Si", 0.9962, 0.0022, 0.6267], ["Si", 0.172, 0.3408, 0.6266], ["Si", 0.3334, 0.6636, 0.6247], ["Si", 0.3289, 0.1674, 0.6235], ["Si", 0.5005, 0.5016, 0.6222], ["Si", 0.661, 0.8313, 0.6263], ["Si", 0.4923, 0.9905, 0.6267], ["Si", 0.6625, 0.3323, 0.626], ["Si", 0.8316, 0.6668, 0.6246], ["Si", 0.8267, 0.1636, 0.6265], ["C", 0.1655, 0.6659, 0.6117], ["C", 0.3293, 0.9976, 0.6121], ["C", 0.162, 0.1689, 0.6113], ["C", 0.3326, 0.5006, 0.609], ["C", 0.4967, 0.8306, 0.6103], ["C", 0.4985, 0.3324, 0.6101], ["C", 0.668, 0.6693, 0.6105], ["C", 0.8292, 0.9989, 0.6119], ["C", 0.6598, 0.1628, 0.6123], ["C", 0.8301, 0.4981, 0.6108], ["C", 0.9984, 0.836, 0.6112], ["C", 0.9982, 0.3333, 0.6135], ["Si", 0.1665, 0.6666, 0.5681], ["Si", 0.3325, 0.9989, 0.5682], ["Si", 0.1653, 0.1672, 0.568], ["Si", 0.3328, 0.5, 0.567], ["Si", 0.4995, 0.8329, 0.5677], ["Si", 0.5001, 0.3331, 0.5674], ["Si", 0.6674, 0.6678, 0.5676], ["Si", 0.8325, 0.9997, 0.5684], ["Si", 0.6652, 0.1656, 0.5685], ["Si", 0.8327, 0.4994, 0.5679], ["Si", 0.9999, 0.8343, 0.568], ["Si", 0.9998, 0.3334, 0.5688], ["C", 0.1667, 0.5, 0.5535], ["C", 0.3333, 0.8333, 0.5535], ["C", 0.1667, 1.0, 0.5535], ["C", 0.3333, 0.3333, 0.5535], ["C", 0.5, 0.6667, 0.5535], ["C", 0.5, 0.1667, 0.5535], ["C", 0.6667, 0.5, 0.5535], ["C", 0.8333, 0.8333, 0.5535], ["C", 0.6667, 1.0, 0.5535], ["C", 0.8333, 0.3333, 0.5535], ["C", 0.0, 0.6667, 0.5535], ["C", 0.0, 0.1667, 0.5535], ["Si", 0.1667, 0.5, 0.5103], ["Si", 0.3333, 0.8333, 0.5103], ["Si", 0.1667, 1.0, 0.5103], ["Si", 0.3333, 0.3333, 0.5103], ["Si", 0.5, 0.6667, 0.5103], ["Si", 0.5, 0.1667, 0.5103], ["Si", 0.6667, 0.5, 0.5103], ["Si", 0.8333, 0.8333, 0.5103], ["Si", 0.6667, 1.0, 0.5103], ["Si", 0.8333, 0.3333, 0.5103], ["Si", 0.0, 0.6667, 0.5103], ["Si", 0.0, 0.1667, 0.5103], ["C", 0.1667, 0.6667, 0.4959], ["C", 0.3333, 0.0, 0.4959], ["C", 0.1667, 0.1667, 0.4959], ["C", 0.3333, 0.5, 0.4959], ["C", 0.5, 0.8333, 0.4959], ["C", 0.5, 0.3333, 0.4959], ["C", 0.6667, 0.6667, 0.4959], ["C", 0.8333, 0.0, 0.4959], ["C", 0.6667, 0.1667, 0.4959], ["C", 0.8333, 0.5, 0.4959], ["C", 0.0, 0.8333, 0.4959], ["C", 0.0, 0.3333, 0.4959], ["Si", 0.1667, 0.6667, 0.4529], ["Si", 0.3333, 0.0, 0.4529], ["Si", 0.1667, 0.1667, 0.4529], ["Si", 0.3333, 0.5, 0.4529], ["Si", 0.5, 0.8333, 0.4529], ["Si", 0.5, 0.3333, 0.4529], ["Si", 0.6667, 0.6667, 0.4529], ["Si", 0.8333, 0.0, 0.4529], ["Si", 0.6667, 0.1667, 0.4529], ["Si", 0.8333, 0.5, 0.4529], ["Si", 0.0, 0.8333, 0.4529], ["Si", 0.0, 0.3333, 0.4529], ["C", 1.0, 0.5, 0.4386], ["C", 0.1667, 0.8333, 0.4386], ["C", 0.0, 0.0, 0.4386], ["C", 0.1667, 0.3333, 0.4386], ["C", 0.3333, 0.6667, 0.4386], ["C", 0.3333, 0.1667, 0.4386], ["C", 0.5, 0.5, 0.4386], ["C", 0.6667, 0.8333, 0.4386], ["C", 0.5, 1.0, 0.4386], ["C", 0.6667, 0.3333, 0.4386], ["C", 0.8333, 0.6667, 0.4386], ["C", 0.8333, 0.1667, 0.4386], ["Si", 1.0, 0.5, 0.3954], ["Si", 0.1667, 0.8333, 0.3954], ["Si", 0.0, 0.0, 0.3954], ["Si", 0.1667, 0.3333, 0.3954], ["Si", 0.3333, 0.6667, 0.3954], ["Si", 0.3333, 0.1667, 0.3954], ["Si", 0.5, 0.5, 0.3954], ["Si", 0.6667, 0.8333, 0.3954], ["Si", 0.5, 1.0, 0.3954], ["Si", 0.6667, 0.3333, 0.3954], ["Si", 0.8333, 0.6667, 0.3954], ["Si", 0.8333, 0.1667, 0.3954], ["C", 0.1667, 0.6667, 0.381], ["C", 0.3333, 0.0, 0.381], ["C", 0.1667, 0.1667, 0.381], ["C", 0.3333, 0.5, 0.381], ["C", 0.5, 0.8333, 0.381], ["C", 0.5, 0.3333, 0.381], ["C", 0.6667, 0.6667, 0.381], ["C", 0.8333, 0.0, 0.381], ["C", 0.6667, 0.1667, 0.381], ["C", 0.8333, 0.5, 0.381], ["C", 0.0, 0.8333, 0.381], ["C", 0.0, 0.3333, 0.381], ["H", 0.1667, 0.6667, 0.3566], ["H", 0.3333, 0.0, 0.3566], ["H", 0.1667, 0.1667, 0.3566], ["H", 0.3333, 0.5, 0.3566], ["H", 0.5, 0.8333, 0.3566], ["H", 0.5, 0.3333, 0.3566], ["H", 0.6667, 0.6667, 0.3566], ["H", 0.8333, 0.0, 0.3566], ["H", 0.6667, 0.1667, 0.3566], ["H", 0.8333, 0.5, 0.3566], ["H", 0.0, 0.8333, 0.3566], ["H", 0.0, 0.3333, 0.3566], ["Si", 0.0031, 0.5021, 0.0006], ["Si", 0.1706, 0.8382, 0.001], ["Si", 0.0045, 0.0135, 0.9988], ["Si", 0.1689, 0.3374, 0.0], ["Si", 0.3329, 0.6709, 0.0026], ["Si", 0.3379, 0.1749, 0.0016], ["Si", 0.5002, 0.506, 0.0009], ["Si", 0.6617, 0.8338, 0.0004], ["Si", 0.5024, 0.0095, 0.9995], ["Si", 0.668, 0.3395, 0.0011], ["Si", 0.8382, 0.6817, 0.9976], ["Si", 0.827, 0.1674, 0.9992], ["C", 0.1664, 0.6697, 0.0153], ["C", 0.3349, 0.0052, 0.0144], ["C", 0.1699, 0.1728, 0.0147], ["C", 0.3327, 0.5034, 0.0153], ["C", 0.4994, 0.8403, 0.0147], ["C", 0.5024, 0.3411, 0.0152], ["C", 0.6693, 0.6712, 0.0143], ["C", 0.8317, 0.0019, 0.0129], ["C", 0.6671, 0.1721, 0.0152], ["C", 0.8375, 0.5099, 0.0123], ["C", 0.0045, 0.8436, 0.0129], ["C", 0.9983, 0.3329, 0.0135], ["Si", 0.1665, 0.667, 0.0581], ["Si", 0.3337, 0.0008, 0.0576], ["Si", 0.167, 0.1675, 0.0577], ["Si", 0.333, 0.5, 0.058], ["Si", 0.5002, 0.8351, 0.0577], ["Si", 0.5003, 0.3348, 0.0579], ["Si", 0.6676, 0.6673, 0.0574], ["Si", 0.833, 0.0002, 0.0569], ["Si", 0.6668, 0.1672, 0.0577], ["Si", 0.8341, 0.5023, 0.0568], ["Si", 0.0005, 0.8353, 0.0569], ["Si", 0.9994, 0.3328, 0.0572], ["C", 0.1667, 0.5, 0.0717], ["C", 0.3333, 0.8333, 0.0717], ["C", 0.1667, 1.0, 0.0717], ["C", 0.3333, 0.3333, 0.0717], ["C", 0.5, 0.6667, 0.0717], ["C", 0.5, 0.1667, 0.0717], ["C", 0.6667, 0.5, 0.0717], ["C", 0.8333, 0.8333, 0.0717], ["C", 0.6667, 1.0, 0.0717], ["C", 0.8333, 0.3333, 0.0717], ["C", 0.0, 0.6667, 0.0717], ["C", 0.0, 0.1667, 0.0717], ["Si", 0.1667, 0.5, 0.1149], ["Si", 0.3333, 0.8333, 0.1149], ["Si", 0.1667, 1.0, 0.1149], ["Si", 0.3333, 0.3333, 0.1149], ["Si", 0.5, 0.6667, 0.1149], ["Si", 0.5, 0.1667, 0.1149], ["Si", 0.6667, 0.5, 0.1149], ["Si", 0.8333, 0.8333, 0.1149], ["Si", 0.6667, 1.0, 0.1149], ["Si", 0.8333, 0.3333, 0.1149], ["Si", 0.0, 0.6667, 0.1149], ["Si", 0.0, 0.1667, 0.1149], ["C", 0.1667, 0.6667, 0.1293], ["C", 0.3333, 0.0, 0.1293], ["C", 0.1667, 0.1667, 0.1293], ["C", 0.3333, 0.5, 0.1293], ["C", 0.5, 0.8333, 0.1293], ["C", 0.5, 0.3333, 0.1293], ["C", 0.6667, 0.6667, 0.1293], ["C", 0.8333, 0.0, 0.1293], ["C", 0.6667, 0.1667, 0.1293], ["C", 0.8333, 0.5, 0.1293], ["C", 0.0, 0.8333, 0.1293], ["C", 0.0, 0.3333, 0.1293], ["Si", 0.1667, 0.6667, 0.1723], ["Si", 0.3333, 0.0, 0.1723], ["Si", 0.1667, 0.1667, 0.1723], ["Si", 0.3333, 0.5, 0.1723], ["Si", 0.5, 0.8333, 0.1723], ["Si", 0.5, 0.3333, 0.1723], ["Si", 0.6667, 0.6667, 0.1723], ["Si", 0.8333, 0.0, 0.1723], ["Si", 0.6667, 0.1667, 0.1723], ["Si", 0.8333, 0.5, 0.1723], ["Si", 0.0, 0.8333, 0.1723], ["Si", 0.0, 0.3333, 0.1723], ["C", 1.0, 0.5, 0.1866], ["C", 0.1667, 0.8333, 0.1866], ["C", 0.0, 0.0, 0.1866], ["C", 0.1667, 0.3333, 0.1866], ["C", 0.3333, 0.6667, 0.1866], ["C", 0.3333, 0.1667, 0.1866], ["C", 0.5, 0.5, 0.1866], ["C", 0.6667, 0.8333, 0.1866], ["C", 0.5, 1.0, 0.1866], ["C", 0.6667, 0.3333, 0.1866], ["C", 0.8333, 0.6667, 0.1866], ["C", 0.8333, 0.1667, 0.1866], ["Si", 1.0, 0.5, 0.2298], ["Si", 0.1667, 0.8333, 0.2298], ["Si", 0.0, 0.0, 0.2298], ["Si", 0.1667, 0.3333, 0.2298], ["Si", 0.3333, 0.6667, 0.2298], ["Si", 0.3333, 0.1667, 0.2298], ["Si", 0.5, 0.5, 0.2298], ["Si", 0.6667, 0.8333, 0.2298], ["Si", 0.5, 1.0, 0.2298], ["Si", 0.6667, 0.3333, 0.2298], ["Si", 0.8333, 0.6667, 0.2298], ["Si", 0.8333, 0.1667, 0.2298], ["C", 0.1667, 0.6667, 0.2442], ["C", 0.3333, 0.0, 0.2442], ["C", 0.1667, 0.1667, 0.2442], ["C", 0.3333, 0.5, 0.2442], ["C", 0.5, 0.8333, 0.2442], ["C", 0.5, 0.3333, 0.2442], ["C", 0.6667, 0.6667, 0.2442], ["C", 0.8333, 0.0, 0.2442], ["C", 0.6667, 0.1667, 0.2442], ["C", 0.8333, 0.5, 0.2442], ["C", 0.0, 0.8333, 0.2442], ["C", 0.0, 0.3333, 0.2442], ["H", 0.1667, 0.6667, 0.2686], ["H", 0.3333, 0.0, 0.2686], ["H", 0.1667, 0.1667, 0.2686], ["H", 0.3333, 0.5, 0.2686], ["H", 0.5, 0.8333, 0.2686], ["H", 0.5, 0.3333, 0.2686], ["H", 0.6667, 0.6667, 0.2686], ["H", 0.8333, 0.0, 0.2686], ["H", 0.6667, 0.1667, 0.2686], ["H", 0.8333, 0.5, 0.2686], ["H", 0.0, 0.8333, 0.2686], ["H", 0.0, 0.3333, 0.2686], ["O", 0.0591, 0.2739, 0.8417], ["Si", 0.7909, 0.1374, 0.6998], ["O", 0.4688, 0.663, 0.9142], ["O", 0.0496, 0.9114, 0.9149], ["O", 0.2081, 0.3758, 0.6635], ["O", 0.3284, 0.7423, 0.8548], ["O", 0.6525, 0.3282, 0.9646], ["Si", 0.9965, 0.793, 0.7362], ["O", 0.6601, 0.3363, 0.6631], ["O", 0.0157, 0.0495, 0.9619], ["O", 0.6469, 0.4474, 0.7179], ["O", 0.6153, 0.2537, 0.7953], ["O", 0.9233, 0.7369, 0.7691], ["O", 0.3449, 0.1098, 0.8095], ["Si", 0.3689, 0.5019, 0.6795], ["O", 0.4427, 0.0584, 0.7572], ["O", 0.4623, 0.6253, 0.7076], ["Ta", 0.1273, 0.666, 0.9365], ["Si", 0.8031, 0.1405, 0.9252], ["O", 0.936, 0.1365, 0.7113], ["O", 0.357, 0.1884, 0.9643], ["O", 0.2537, 0.6829, 0.9069], ["Si", 0.7154, 0.8622, 0.8888], ["O", 0.0705, 0.6066, 0.8314], ["O", 0.8443, 0.3374, 0.8252], ["Si", 0.0054, 0.1691, 0.8105], ["O", 0.626, 0.8065, 0.9638], ["O", 0.7555, 0.781, 0.8106], ["O", 0.2808, 0.8408, 0.7875], ["O", 0.5627, 0.7752, 0.8682], ["O", 0.1347, 0.8073, 0.6635], ["O", 0.343, 0.0459, 0.9129], ["O", 0.3129, 0.2954, 0.8432], ["O", 0.2911, 0.4961, 0.8748], ["O", 0.3378, 0.6665, 0.9647], ["Si", 0.4559, 0.1781, 0.781], ["O", 0.1731, 0.1111, 0.7108], ["O", 0.5783, 0.3406, 0.9083], ["O", 0.9912, 0.0084, 0.664], ["O", 0.4904, 0.5254, 0.9638], ["Si", 0.635, 0.3088, 0.6997], ["O", 0.6582, 0.9811, 0.7113], ["O", 0.1689, 0.8893, 0.7404], ["O", 0.9728, 0.6621, 0.7132], ["Si", 0.8995, 0.5049, 0.8357], ["Si", 0.4828, 0.6641, 0.9497], ["O", 0.3672, 0.3701, 0.704], ["Ta", 0.497, 0.8258, 0.6929], ["Si", 0.0045, 0.0361, 0.7009], ["O", 0.6442, 0.5872, 0.7704], ["Si", 0.6728, 0.2147, 0.8257], ["O", 0.4374, 0.2992, 0.7625], ["O", 0.4645, 0.1861, 0.7054], ["O", 0.1995, 0.0318, 0.8637], ["O", 0.8386, 0.0615, 0.8034], ["Si", 0.6953, 0.3339, 0.8855], ["O", 0.2773, 0.4961, 0.8161], ["O", 0.3475, 0.6493, 0.6628], ["Si", 0.2316, 0.3885, 0.8464], ["O", 0.171, 0.3295, 0.9626], ["O", 0.603, 0.2449, 0.8563], ["O", 0.7124, 0.9742, 0.9139], ["O", 0.505, 0.0331, 0.9623], ["O", 0.1797, 0.8225, 0.9634], ["O", 0.9926, 0.5224, 0.6636], ["O", 0.8377, 0.4761, 0.872], ["O", 0.0798, 0.2815, 0.7818], ["O", 0.974, 0.208, 0.9183], ["O", 0.7711, 0.7611, 0.9059], ["O", 0.9629, 0.6506, 0.918], ["Si", 0.9873, 0.6639, 0.6768], ["O", 0.8519, 0.7214, 0.9607], ["O", 0.3714, 0.8237, 0.7257], ["O", 0.8116, 0.9533, 0.8602], ["O", 0.6412, 0.8278, 0.663], ["O", 0.812, 0.1583, 0.6633], ["Ta", 0.5054, 0.475, 0.7417], ["O", 0.4725, 0.9514, 0.6636], ["Si", 0.3284, 0.2036, 0.6952], ["Ta", 0.4978, 0.1856, 0.9384], ["O", 0.8045, 0.1568, 0.9624], ["O", 0.3164, 0.1689, 0.6598], ["O", 0.0287, 0.507, 0.9632], ["O", 0.0881, 0.0762, 0.8141], ["O", 0.8102, 0.569, 0.8171], ["Si", 0.1976, 0.0416, 0.9002], ["O", 0.1738, 0.5735, 0.7765], ["O", 0.7296, 0.2285, 0.9095], ["O", 0.9305, 0.8849, 0.7199], ["O", 0.3403, 0.4742, 0.7585], ["Si", 0.0926, 0.1931, 0.9388], ["O", 0.4993, 0.5084, 0.6588], ["O", 0.4873, 0.7788, 0.8068], ["O", 0.8479, 0.6661, 0.6618], ["Si", 0.3793, 0.6722, 0.8826], ["Ta", 0.6762, 0.8985, 0.8246], ["Si", 0.237, 0.126, 0.8325], ["O", 0.2005, 0.1858, 0.914], ["Si", 0.7878, 0.6699, 0.7925], ["O", 0.7466, 0.2556, 0.7117], ["Ta", 0.2735, 0.6987, 0.8131], ["Si", 0.3149, 0.8943, 0.7517], ["O", 0.6252, 0.048, 0.8303], ["Si", 0.9031, 0.7643, 0.9247], ["Si", 0.2093, 0.4463, 0.78]]}, "structure_after_r2scan": {"lattice_angstrom": [[9.228, 5.328, 0.0], [-9.228, 5.328, 0.0], [0.0, 0.0, 43.833]], "sites_fractional": [["Si", 0.9975, 0.4986, 0.6257], ["Si", 0.1621, 0.8289, 0.6257], ["Si", 0.9975, 0.9993, 0.6264], ["Si", 0.1733, 0.3382, 0.6265], ["Si", 0.3342, 0.6613, 0.6242], ["Si", 0.3304, 0.1651, 0.6232], ["Si", 0.5015, 0.4989, 0.622], ["Si", 0.6624, 0.8288, 0.6257], ["Si", 0.4932, 0.9878, 0.6263], ["Si", 0.6638, 0.3296, 0.6256], ["Si", 0.8327, 0.6643, 0.6244], ["Si", 0.8282, 0.1611, 0.6262], ["C", 0.1666, 0.664, 0.6114], ["C", 0.3304, 0.9957, 0.6119], ["C", 0.1633, 0.1665, 0.6113], ["C", 0.3335, 0.4983, 0.6089], ["C", 0.4978, 0.8286, 0.61], ["C", 0.4996, 0.3302, 0.61], ["C", 0.6688, 0.6666, 0.6104], ["C", 0.8309, 0.997, 0.6117], ["C", 0.6614, 0.1607, 0.6122], ["C", 0.8307, 0.4958, 0.6106], ["C", 0.9991, 0.8338, 0.611], ["C", 0.9993, 0.331, 0.6135], ["Si", 0.1668, 0.6663, 0.5681], ["Si", 0.3327, 0.9985, 0.5682], ["Si", 0.1653, 0.1668, 0.5681], ["Si", 0.3329, 0.4996, 0.567], ["Si", 0.4997, 0.8325, 0.5676], ["Si", 0.5003, 0.3327, 0.5674], ["Si", 0.6677, 0.6674, 0.5676], ["Si", 0.8328, 0.9992, 0.5684], ["Si", 0.6652, 0.1651, 0.5685], ["Si", 0.8326, 0.4989, 0.5678], ["Si", 0.9999, 0.8339, 0.568], ["Si", 0.0001, 0.3329, 0.5688], ["C", 0.1667, 0.5, 0.5535], ["C", 0.3333, 0.8333, 0.5535], ["C", 0.1667, 1.0, 0.5535], ["C", 0.3333, 0.3333, 0.5535], ["C", 0.5, 0.6667, 0.5535], ["C", 0.5, 0.1667, 0.5535], ["C", 0.6667, 0.5, 0.5535], ["C", 0.8333, 0.8333, 0.5535], ["C", 0.6667, 1.0, 0.5535], ["C", 0.8333, 0.3333, 0.5535], ["C", 0.0, 0.6667, 0.5535], ["C", 0.0, 0.1667, 0.5535], ["Si", 0.1667, 0.5, 0.5103], ["Si", 0.3333, 0.8333, 0.5103], ["Si", 0.1667, 1.0, 0.5103], ["Si", 0.3333, 0.3333, 0.5103], ["Si", 0.5, 0.6667, 0.5103], ["Si", 0.5, 0.1667, 0.5103], ["Si", 0.6667, 0.5, 0.5103], ["Si", 0.8333, 0.8333, 0.5103], ["Si", 0.6667, 1.0, 0.5103], ["Si", 0.8333, 0.3333, 0.5103], ["Si", 0.0, 0.6667, 0.5103], ["Si", 0.0, 0.1667, 0.5103], ["C", 0.1667, 0.6667, 0.4959], ["C", 0.3333, 0.0, 0.4959], ["C", 0.1667, 0.1667, 0.4959], ["C", 0.3333, 0.5, 0.4959], ["C", 0.5, 0.8333, 0.4959], ["C", 0.5, 0.3333, 0.4959], ["C", 0.6667, 0.6667, 0.4959], ["C", 0.8333, 0.0, 0.4959], ["C", 0.6667, 0.1667, 0.4959], ["C", 0.8333, 0.5, 0.4959], ["C", 0.0, 0.8333, 0.4959], ["C", 0.0, 0.3333, 0.4959], ["Si", 0.1667, 0.6667, 0.4529], ["Si", 0.3333, 0.0, 0.4529], ["Si", 0.1667, 0.1667, 0.4529], ["Si", 0.3333, 0.5, 0.4529], ["Si", 0.5, 0.8333, 0.4529], ["Si", 0.5, 0.3333, 0.4529], ["Si", 0.6667, 0.6667, 0.4529], ["Si", 0.8333, 0.0, 0.4529], ["Si", 0.6667, 0.1667, 0.4529], ["Si", 0.8333, 0.5, 0.4529], ["Si", 0.0, 0.8333, 0.4529], ["Si", 0.0, 0.3333, 0.4529], ["C", 1.0, 0.5, 0.4386], ["C", 0.1667, 0.8333, 0.4386], ["C", 0.0, 0.0, 0.4386], ["C", 0.1667, 0.3333, 0.4386], ["C", 0.3333, 0.6667, 0.4386], ["C", 0.3333, 0.1667, 0.4386], ["C", 0.5, 0.5, 0.4386], ["C", 0.6667, 0.8333, 0.4386], ["C", 0.5, 1.0, 0.4386], ["C", 0.6667, 0.3333, 0.4386], ["C", 0.8333, 0.6667, 0.4386], ["C", 0.8333, 0.1667, 0.4386], ["Si", 1.0, 0.5, 0.3954], ["Si", 0.1667, 0.8333, 0.3954], ["Si", 0.0, 0.0, 0.3954], ["Si", 0.1667, 0.3333, 0.3954], ["Si", 0.3333, 0.6667, 0.3954], ["Si", 0.3333, 0.1667, 0.3954], ["Si", 0.5, 0.5, 0.3954], ["Si", 0.6667, 0.8333, 0.3954], ["Si", 0.5, 1.0, 0.3954], ["Si", 0.6667, 0.3333, 0.3954], ["Si", 0.8333, 0.6667, 0.3954], ["Si", 0.8333, 0.1667, 0.3954], ["C", 0.1667, 0.6667, 0.381], ["C", 0.3333, 0.0, 0.381], ["C", 0.1667, 0.1667, 0.381], ["C", 0.3333, 0.5, 0.381], ["C", 0.5, 0.8333, 0.381], ["C", 0.5, 0.3333, 0.381], ["C", 0.6667, 0.6667, 0.381], ["C", 0.8333, 0.0, 0.381], ["C", 0.6667, 0.1667, 0.381], ["C", 0.8333, 0.5, 0.381], ["C", 0.0, 0.8333, 0.381], ["C", 0.0, 0.3333, 0.381], ["H", 0.1667, 0.6667, 0.3566], ["H", 0.3333, 0.0, 0.3566], ["H", 0.1667, 0.1667, 0.3566], ["H", 0.3333, 0.5, 0.3566], ["H", 0.5, 0.8333, 0.3566], ["H", 0.5, 0.3333, 0.3566], ["H", 0.6667, 0.6667, 0.3566], ["H", 0.8333, 0.0, 0.3566], ["H", 0.6667, 0.1667, 0.3566], ["H", 0.8333, 0.5, 0.3566], ["H", 0.0, 0.8333, 0.3566], ["H", 0.0, 0.3333, 0.3566], ["Si", 0.0025, 0.4986, 0.0004], ["Si", 0.1703, 0.8349, 0.0004], ["Si", 0.0044, 0.0094, 0.9989], ["Si", 0.1685, 0.3338, 0.9997], ["Si", 0.333, 0.6683, 0.0024], ["Si", 0.3376, 0.1718, 0.0013], ["Si", 0.5, 0.5033, 0.0007], ["Si", 0.6623, 0.8312, 0.0004], ["Si", 0.5026, 0.0065, 0.9995], ["Si", 0.6676, 0.3366, 0.0007], ["Si", 0.8381, 0.6772, 0.9977], ["Si", 0.8274, 0.164, 0.9991], ["C", 0.1663, 0.667, 0.0151], ["C", 0.3346, 0.0023, 0.0142], ["C", 0.1699, 0.1701, 0.0147], ["C", 0.3322, 0.5007, 0.015], ["C", 0.4997, 0.8378, 0.0147], ["C", 0.5022, 0.3386, 0.015], ["C", 0.6696, 0.6685, 0.0142], ["C", 0.8321, 0.9993, 0.013], ["C", 0.6678, 0.1699, 0.015], ["C", 0.8371, 0.5064, 0.0122], ["C", 0.0044, 0.8403, 0.0128], ["C", 0.9985, 0.3303, 0.0134], ["Si", 0.1665, 0.6666, 0.0579], ["Si", 0.3335, 0.0001, 0.0574], ["Si", 0.1672, 0.1671, 0.0575], ["Si", 0.3327, 0.4993, 0.0578], ["Si", 0.5001, 0.8348, 0.0576], ["Si", 0.5003, 0.3345, 0.0577], ["Si", 0.6677, 0.6667, 0.0573], ["Si", 0.8329, 0.9995, 0.0569], ["Si", 0.6668, 0.1668, 0.0575], ["Si", 0.8339, 0.5015, 0.0567], ["Si", 0.0007, 0.8348, 0.0568], ["Si", 0.9994, 0.3322, 0.057], ["C", 0.1667, 0.5, 0.0717], ["C", 0.3333, 0.8333, 0.0717], ["C", 0.1667, 1.0, 0.0717], ["C", 0.3333, 0.3333, 0.0717], ["C", 0.5, 0.6667, 0.0717], ["C", 0.5, 0.1667, 0.0717], ["C", 0.6667, 0.5, 0.0717], ["C", 0.8333, 0.8333, 0.0717], ["C", 0.6667, 1.0, 0.0717], ["C", 0.8333, 0.3333, 0.0717], ["C", 0.0, 0.6667, 0.0717], ["C", 0.0, 0.1667, 0.0717], ["Si", 0.1667, 0.5, 0.1149], ["Si", 0.3333, 0.8333, 0.1149], ["Si", 0.1667, 1.0, 0.1149], ["Si", 0.3333, 0.3333, 0.1149], ["Si", 0.5, 0.6667, 0.1149], ["Si", 0.5, 0.1667, 0.1149], ["Si", 0.6667, 0.5, 0.1149], ["Si", 0.8333, 0.8333, 0.1149], ["Si", 0.6667, 1.0, 0.1149], ["Si", 0.8333, 0.3333, 0.1149], ["Si", 0.0, 0.6667, 0.1149], ["Si", 0.0, 0.1667, 0.1149], ["C", 0.1667, 0.6667, 0.1293], ["C", 0.3333, 0.0, 0.1293], ["C", 0.1667, 0.1667, 0.1293], ["C", 0.3333, 0.5, 0.1293], ["C", 0.5, 0.8333, 0.1293], ["C", 0.5, 0.3333, 0.1293], ["C", 0.6667, 0.6667, 0.1293], ["C", 0.8333, 0.0, 0.1293], ["C", 0.6667, 0.1667, 0.1293], ["C", 0.8333, 0.5, 0.1293], ["C", 0.0, 0.8333, 0.1293], ["C", 0.0, 0.3333, 0.1293], ["Si", 0.1667, 0.6667, 0.1723], ["Si", 0.3333, 0.0, 0.1723], ["Si", 0.1667, 0.1667, 0.1723], ["Si", 0.3333, 0.5, 0.1723], ["Si", 0.5, 0.8333, 0.1723], ["Si", 0.5, 0.3333, 0.1723], ["Si", 0.6667, 0.6667, 0.1723], ["Si", 0.8333, 0.0, 0.1723], ["Si", 0.6667, 0.1667, 0.1723], ["Si", 0.8333, 0.5, 0.1723], ["Si", 0.0, 0.8333, 0.1723], ["Si", 0.0, 0.3333, 0.1723], ["C", 1.0, 0.5, 0.1866], ["C", 0.1667, 0.8333, 0.1866], ["C", 0.0, 0.0, 0.1866], ["C", 0.1667, 0.3333, 0.1866], ["C", 0.3333, 0.6667, 0.1866], ["C", 0.3333, 0.1667, 0.1866], ["C", 0.5, 0.5, 0.1866], ["C", 0.6667, 0.8333, 0.1866], ["C", 0.5, 1.0, 0.1866], ["C", 0.6667, 0.3333, 0.1866], ["C", 0.8333, 0.6667, 0.1866], ["C", 0.8333, 0.1667, 0.1866], ["Si", 1.0, 0.5, 0.2298], ["Si", 0.1667, 0.8333, 0.2298], ["Si", 0.0, 0.0, 0.2298], ["Si", 0.1667, 0.3333, 0.2298], ["Si", 0.3333, 0.6667, 0.2298], ["Si", 0.3333, 0.1667, 0.2298], ["Si", 0.5, 0.5, 0.2298], ["Si", 0.6667, 0.8333, 0.2298], ["Si", 0.5, 1.0, 0.2298], ["Si", 0.6667, 0.3333, 0.2298], ["Si", 0.8333, 0.6667, 0.2298], ["Si", 0.8333, 0.1667, 0.2298], ["C", 0.1667, 0.6667, 0.2442], ["C", 0.3333, 0.0, 0.2442], ["C", 0.1667, 0.1667, 0.2442], ["C", 0.3333, 0.5, 0.2442], ["C", 0.5, 0.8333, 0.2442], ["C", 0.5, 0.3333, 0.2442], ["C", 0.6667, 0.6667, 0.2442], ["C", 0.8333, 0.0, 0.2442], ["C", 0.6667, 0.1667, 0.2442], ["C", 0.8333, 0.5, 0.2442], ["C", 0.0, 0.8333, 0.2442], ["C", 0.0, 0.3333, 0.2442], ["H", 0.1667, 0.6667, 0.2686], ["H", 0.3333, 0.0, 0.2686], ["H", 0.1667, 0.1667, 0.2686], ["H", 0.3333, 0.5, 0.2686], ["H", 0.5, 0.8333, 0.2686], ["H", 0.5, 0.3333, 0.2686], ["H", 0.6667, 0.6667, 0.2686], ["H", 0.8333, 0.0, 0.2686], ["H", 0.6667, 0.1667, 0.2686], ["H", 0.8333, 0.5, 0.2686], ["H", 0.0, 0.8333, 0.2686], ["H", 0.0, 0.3333, 0.2686], ["O", 0.0668, 0.2561, 0.8419], ["Si", 0.7935, 0.1289, 0.6995], ["O", 0.4735, 0.6644, 0.9143], ["O", 0.0475, 0.9021, 0.9147], ["O", 0.2105, 0.3714, 0.6636], ["O", 0.3334, 0.7296, 0.8547], ["O", 0.6518, 0.3253, 0.9641], ["Si", 0.0013, 0.7864, 0.7362], ["O", 0.6615, 0.3301, 0.6628], ["O", 0.0166, 0.0419, 0.9618], ["O", 0.6503, 0.4366, 0.7178], ["O", 0.6227, 0.2387, 0.795], ["O", 0.9259, 0.727, 0.7688], ["O", 0.3525, 0.0924, 0.81], ["Si", 0.3706, 0.4952, 0.6796], ["O", 0.4482, 0.0434, 0.7572], ["O", 0.4603, 0.6186, 0.7072], ["Ta", 0.1303, 0.6578, 0.9365], ["Si", 0.8042, 0.1283, 0.9254], ["O", 0.9389, 0.1289, 0.711], ["O", 0.3567, 0.1839, 0.9639], ["O", 0.2462, 0.6582, 0.9062], ["Si", 0.7173, 0.8485, 0.8889], ["O", 0.0766, 0.589, 0.8316], ["O", 0.8511, 0.3203, 0.8251], ["Si", 0.0113, 0.1503, 0.8108], ["O", 0.6262, 0.8027, 0.9638], ["O", 0.7595, 0.7622, 0.8114], ["O", 0.284, 0.8217, 0.7867], ["O", 0.5678, 0.7595, 0.8675], ["O", 0.1361, 0.8046, 0.6631], ["O", 0.3423, 0.0347, 0.9134], ["O", 0.3209, 0.2793, 0.8431], ["O", 0.301, 0.4817, 0.8746], ["O", 0.3378, 0.6638, 0.9642], ["Si", 0.4622, 0.1619, 0.7814], ["O", 0.1767, 0.1035, 0.7104], ["O", 0.5791, 0.3266, 0.9069], ["O", 0.9934, 0.0027, 0.6639], ["O", 0.4897, 0.5216, 0.9635], ["Si", 0.638, 0.2991, 0.6992], ["O", 0.6598, 0.9732, 0.7107], ["O", 0.1734, 0.8836, 0.7411], ["O", 0.9787, 0.6574, 0.7129], ["Si", 0.9056, 0.4879, 0.8356], ["Si", 0.4838, 0.6612, 0.9498], ["O", 0.373, 0.3629, 0.7039], ["Ta", 0.4977, 0.8185, 0.6918], ["Si", 0.0081, 0.029, 0.7006], ["O", 0.648, 0.5687, 0.7711], ["Si", 0.6796, 0.1981, 0.8254], ["O", 0.4408, 0.2817, 0.7627], ["O", 0.4673, 0.1759, 0.705], ["O", 0.2012, 0.0157, 0.864], ["O", 0.8452, 0.0417, 0.8035], ["Si", 0.6981, 0.318, 0.885], ["O", 0.2827, 0.4785, 0.8161], ["O", 0.3485, 0.6458, 0.6622], ["Si", 0.2392, 0.3718, 0.8464], ["O", 0.1711, 0.323, 0.9621], ["O", 0.6085, 0.2257, 0.8559], ["O", 0.7147, 0.9627, 0.9136], ["O", 0.5061, 0.0279, 0.9622], ["O", 0.1788, 0.8164, 0.9629], ["O", 0.9945, 0.5194, 0.6631], ["O", 0.8411, 0.4596, 0.8716], ["O", 0.0832, 0.263, 0.782], ["O", 0.9748, 0.1976, 0.9181], ["O", 0.7705, 0.7456, 0.906], ["O", 0.9662, 0.6422, 0.9175], ["Si", 0.9902, 0.6607, 0.6764], ["O", 0.8524, 0.7111, 0.9606], ["O", 0.369, 0.811, 0.7247], ["O", 0.8164, 0.9399, 0.8607], ["O", 0.6423, 0.8218, 0.6624], ["O", 0.8133, 0.151, 0.663], ["Ta", 0.5087, 0.4581, 0.7424], ["O", 0.4724, 0.9455, 0.6632], ["Si", 0.3323, 0.1959, 0.695], ["Ta", 0.4978, 0.179, 0.9384], ["O", 0.8046, 0.1477, 0.9623], ["O", 0.3197, 0.1661, 0.6596], ["O", 0.0264, 0.5001, 0.9629], ["O", 0.0969, 0.0601, 0.8136], ["O", 0.8183, 0.5517, 0.8162], ["Si", 0.1976, 0.0304, 0.9004], ["O", 0.1775, 0.5554, 0.7767], ["O", 0.7314, 0.2158, 0.9096], ["O", 0.9353, 0.8781, 0.7197], ["O", 0.3416, 0.4563, 0.7582], ["Si", 0.0942, 0.1848, 0.9388], ["O", 0.4999, 0.5039, 0.6586], ["O", 0.4913, 0.76, 0.8066], ["O", 0.8503, 0.6628, 0.6617], ["Si", 0.3803, 0.6572, 0.8822], ["Ta", 0.6805, 0.88, 0.8249], ["Si", 0.2438, 0.1094, 0.8326], ["O", 0.2007, 0.1758, 0.9137], ["Si", 0.7931, 0.6536, 0.7926], ["O", 0.7509, 0.2485, 0.7113], ["Ta", 0.2788, 0.6822, 0.8127], ["Si", 0.3173, 0.8812, 0.7513], ["O", 0.6299, 0.0305, 0.8288], ["Si", 0.9041, 0.753, 0.9248], ["Si", 0.2121, 0.4275, 0.7803]]}, "definitions": "The barrier for holes is the channel's valence edge less the insulator's, and that for electrons is the insulator's conduction edge less the channel's. By our own rule, the glass's valence edge passes over one filled level for every 20 anions, which in oxides usually puts it 0.2 to 0.7 eV under the highest, and with nitrogen can put it further. Its conduction edge passes over up to as many empty levels that are spread over fewer than ten atoms.", "run_times": ["r²SCAN and HSE06 on the channel's crystal (8 atoms): 8 s on 16 vCPUs (Intel Xeon).", "melt, quench and vibrations of the glass with PET-MAD, 6 runs (124 atoms): 1,035 to 2,204 s each on 4 vCPUs (AMD EPYC, Intel Xeon).", "r²SCAN relaxation of the glass in the DFT code, 6 runs (124 atoms): 179 to 843 s each on 16 vCPUs (AMD EPYC).", "levels of the glass in the DFT code, once with HSE06 and twice with dielectric-dependent PBE0, 6 runs (124 atoms): 319 to 1,192 s each on 16 vCPUs (AMD EPYC, Intel Xeon).", "melt and quench of the insulator on the channel with PET-MAD, 10 runs (273 atoms): 682 to 2,113 s each on 16 vCPUs (AMD EPYC, Intel Xeon).", "r²SCAN relaxation of the stack in the DFT code, 10 runs (369 atoms): 154 to 502 s each on 16 vCPUs (AMD EPYC, Intel Xeon)."]}